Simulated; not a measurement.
{"step": "CH3CHCH* → CH2CHCH* + H*", "face": "IrAl(110)", "about": "Part of a network of reactions for the thermal atomic layer deposition of IrAl on itself. The slab was cut from the crystal at rev-vdW-DF2's lattice (a = 3.006 Å), and is 6.5 Å thick, with its lowest 50% of atoms held and Al and Ir outermost. In rev-vdW-DF2 it had the lowest surface energy, by only 1 to 3%, of 8 endings of 5 low-index faces that aren't polar, each in its smallest cell, at chemical potentials midway between those of the film's equilibria with its two neighbouring solids. In rev-vdW-DF2's tests of this slab with Cl, CO and an adatom, a finer k-mesh than the energies' moved an energy of adsorption by up to 0.04 eV (2.2%), a wider cell (where the site was the same) by 0.02 eV (1.0%), and more held layers by 0.08 eV (4.1%), where the percentages are of those energies' mean size.", "method": "Plane-wave PAW DFT in our DFT code. rev-vdW-DF2 made the structures and vibrations, from starts that learned potentials proposed, and r²SCAN+rVV10, optB88-vdW and RPBE are single points on those structures. optB88-vdW is close kin to rev-vdW-DF2, so their agreement shows little, and RPBE has no dispersion, so it binds large fragments too weakly. A star marks what is adsorbed. Each fragment is alone in its cell on a clean face, where a film that grows is crowded and rough. Energies are electronic, with no zero-point energy unless they say so. The slab is Al32Ir32, with its lowest 32 atoms held, in a cell of 1.02 nm² by 25 Å, with a dipole correction. Its k-mesh is 2×2 shifted for structures and 3×3 for energies, which are extrapolated from a Gaussian smearing of 0.2 eV. Each energy had a search for lower electronic states. rev-vdW-DF2's also tested for a magnet, and the other methods have spin only where it found one. Wavenumbers are with the slab held still, so by the reduced mass the stretch of a bond to one of its atoms is too low, by up to about half where that atom is much the lighter. Reactants and products are each at their lowest found, and apart, from runs that aren't among those timed here. Atoms count as bonded within 1.22 times the sum of their covalent radii plus 0.1 Å, and hollows of different stacking aren't told apart.", "search": "The learned potential PET-MAD began 18 scans and 40 guesses with the bonds half made, and refined the lowest, which it also tried at 24 other places. Another learned potential climbed from 32 copies of the lowest tops. DFT tried 2 of the lowest paths, and a lower one may exist. Moves between sites and conformers are taken to be faster than the step. One calculator jumped between all these structures, which is the likely cause of any warning on its trajectory's energy.", "known_errors": ["Against 15 barriers of small molecules on Ru, Rh, Ir and NiAl, derived from measurements (three are those of functionals that match molecular beams, one of them RPBE), the mean absolute error was 0.41 eV (46% of the mean size) in rev-vdW-DF2, 0.50 (55%) in r²SCAN+rVV10, 0.35 (39%) in optB88-vdW and 0.16 (18%) in RPBE. On average rev-vdW-DF2 put the 7 from the gas 0.56 eV (77%) too low, the 5 splittings on the surface 0.29 eV (31%) too low and the 3 recombinations 0.28 eV (22%) too high. In rev-vdW-DF2, 29 differences between them of over 0.2 eV (0.87 on average) were 58% off, and 86% had the right sign. So rev-vdW-DF2 missed our pass mark (0.2 eV and 25%, with differences under 50% off and 85% right in sign). RPBE met it. Trends between faces are barely tested. No measured case had a halogen, a precursor or a large ligand, or was on Mo or a silicide.", "A random 162 steps were searched again on PET-MAD alone, about three times as hard and from another seed. In rev-vdW-DF2 its top was over 0.1 eV lower (about 14% of a typical barrier) in 24, and that much higher in 11. Only 10 of the lower ones were converged saddles that lead to the products, and those were at most 0.5 eV lower.", "As a test of the program alone, VASP made r²SCAN+rVV10 single points on the same structures for 1099 steps of smaller fragments without spin. Its barriers differed from our DFT code's by a mean 0.004 eV (0.6% of their mean size), and by at most 0.03."], "outcome": "The top is a saddle that was converged on DFT's forces, with a negative curvature along its mode. DFT relaxations from its two sides gave the structures before and after it. Those could stop at 0.05 eV/Å, so either may be a shelf and no true minimum.", "top_above_the_reactants_eV": {"rev-vdW-DF2": 0.97, "r²SCAN+rVV10": 0.98, "optB88-vdW": 0.99, "RPBE": 1.06, "range": "0.09 eV, 9% of their mean size (0.02 eV without RPBE)"}, "reaction_energy_eV": {"rev-vdW-DF2": 0.05, "r²SCAN+rVV10": 0.04, "optB88-vdW": 0.06, "RPBE": 0.19, "range": "0.15 eV, of values near zero (0.02 eV without RPBE)", "signs": "agree"}, "rates": {"about": "By transition-state theory, at kT/h over the highest in free energy of the top and the two sides, with no tunnelling, diffusion or count of equivalent paths. Where two fragments meet, a constant is per site, and is to be multiplied by both coverages. The adsorbate's atoms vibrate harmonically on a rigid slab, with imaginary modes and those under 50 cm⁻¹ raised to that, which understates the entropy of what is loosely bound.", "°C": [200, 300, 400], "forward": {"rev-vdW-DF2_zero_point_change_to_the_top_eV": -0.13, "rev-vdW-DF2_prefactor_over_the_top_at_300_°C_per_s": "5.9e+12", "log10_rate_constant_per_s": {"rev-vdW-DF2": [3.8, 5.4, 6.5], "r²SCAN+rVV10": [3.7, 5.3, 6.5], "optB88-vdW": [3.5, 5.2, 6.4], "RPBE": [2.9, 4.6, 5.9], "range": [0.9, 0.8, 0.6], "range_without_RPBE": [0.3, 0.2, 0.1]}}, "backward": {"rev-vdW-DF2_zero_point_change_to_the_top_eV": 0.0, "rev-vdW-DF2_prefactor_over_the_top_at_300_°C_per_s": "4.2e+12", "log10_rate_constant_per_s": {"rev-vdW-DF2": [2.9, 4.6, 5.8], "r²SCAN+rVV10": [2.7, 4.4, 5.7], "optB88-vdW": [2.6, 4.4, 5.6], "RPBE": [3.4, 5.0, 6.1], "range": [0.8, 0.6, 0.5], "range_without_RPBE": [0.3, 0.2, 0.2]}}}, "in_rev-vdW-DF2": {"apart": {"CH3CHCH*": "C to 1 Al and 2 Ir; C to 1 Ir", "CH2CHCH*": "C to 1 Al and 1 Ir; C to 1 Al; C to 1 Ir", "H*": "H to 1 Ir"}, "along_the_path": {"before": {"eV_against_the_top_on_the_structures_mesh": -0.4, "parting_C5–H8_Å": 1.12, "bonded": "C to 1 Al and 1 Ir"}, "top": {"eV_against_the_top_on_the_structures_mesh": 0.0, "parting_C5–H8_Å": 1.48, "bonded": "C to 1 Al and 1 Ir; C to 1 Ir; H to 1 Ir"}, "after": {"eV_against_the_top_on_the_structures_mesh": -0.49, "parting_C5–H8_Å": 2.34, "bonded": "C to 1 Al and 1 Ir; C to 1 Al; C to 1 Ir; H to 1 Ir"}}, "at_the_top": {"bonds_to_the_slab_Å": {"C1–Ir(s)": [2.08], "C1–Al(s)": [2.47], "C5–Ir(s)": [2.33], "H8–Ir(s)": [1.65]}, "own_bonds_Å": {"C1–H2": 1.1, "C1–C3": 1.36, "C3–H4": 1.1, "C3–C5": 1.49, "C5–H6": 1.11, "C5–H7": 1.1}, "bader_charge_e": -0.45, "bader_charges_e": {"C1": -0.34, "H2": 0.01, "C3": -0.08, "H4": 0.03, "C5": -0.13, "H6": 0.04, "H7": 0.03, "H8": 0.0}, "work_function_eV": {"clean": 5.22, "with_it": 4.59}, "d_band_centre_of_the_bonded_atoms_when_clean_eV": -1.69, "largest_move_of_a_slab_atom_Å": 0.14, "wavenumbers_cm-1": "776i 92 147 173 290 371 407 491 646 702 802 929 942 1079 1153 1217 1296 1387 1514 2017 2869 2937 2960 2988", "structure_Å": "C1 0.00 0.00 1.75; H2 -0.21 -0.94 2.28; C3 0.75 0.86 2.49; H4 1.02 0.54 3.51; C5 1.20 2.24 2.16; H6 0.80 2.94 2.93; H7 2.29 2.37 2.25; H8 0.26 3.07 1.36; Al(s) 1.77 0.14 0.04; Ir(s) -0.86 0.25 -0.13; Ir(s) 0.88 2.66 -0.11"}}, "run_times": ["a search for a fragment's poses with the learned potential PET-MAD (72 atoms): 187 s on 16 vCPUs (AMD EPYC).", "a search for a step's saddles with the learned potential PET-MAD (72 atoms): 611 s on 16 vCPUs (AMD EPYC).", "rev-vdW-DF2 search for a saddle and its ends in our DFT code, with the learned potential PET-MAD choosing the steps (72 atoms): 763 s on 16 vCPUs (Intel Xeon).", "rev-vdW-DF2 relaxation of a slab in our DFT code (64 atoms): 18 s on 16 vCPUs (AMD EPYC).", "rev-vdW-DF2 single point on a slab in our DFT code, with a search for lower electronic states, 3 runs (64 to 72 atoms): 13 to 722 s each on 16 vCPUs (AMD EPYC, Intel Xeon).", "r²SCAN+rVV10 single point on a slab in our DFT code, with a search for lower electronic states, 2 runs (64 to 72 atoms): 79 to 100 s each on 16 vCPUs (AMD EPYC).", "optB88-vdW single point on a slab in our DFT code, with a search for lower electronic states, 2 runs (64 to 72 atoms): 30 to 75 s each on 16 vCPUs (AMD EPYC).", "RPBE single point on a slab in our DFT code, with a search for lower electronic states, 2 runs (64 to 72 atoms): 19 to 76 s each on 16 vCPUs (AMD EPYC, Intel Xeon).", "searches for saddles and their ends with a learned potential, and not DFT (72 atoms): 16 s on one shared H100.", "rev-vdW-DF2 force constants of an adsorbate by finite differences in our DFT code, 2 runs (72 atoms): 507 to 823 s each on 16 vCPUs (Intel Xeon)."]}